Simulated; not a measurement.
{"formula": "LuVO4", "space_group": "P4/nbm", "property": "orbital make-up of the electronic states", "method": {"name": "r²SCAN, with Löwdin's projections of the states", "program": "our DFT code", "known_error": "In our tests on 61 crystals, our DFT code and VASP agreed within 0.05 eV on a centre and 1 point on a share nine times in ten, but another choice of orbitals often changes a share by 10 to 60% of itself, and typically moves a centre by 0.1 eV, or by 0.3 for an early metal's d and 0.7 for a metal's p."}, "notes": ["Our DFT code projects the states on free atoms' orbitals, made orthogonal by Löwdin's method, and our own script averages over energy, so counts and shares are approximate.", "A shell's centre is the mean energy of the middle 80% of its filled states, over all its element's atoms, and its marks are the means around their 10% and 90% points. Its count includes its share of the bonds, so a formally empty shell has one too.", "What a shell has below the lowest energy that is counted, as in the 2s bands of N, O and F, is left out, so its count can be short.", "Energies are from the valence-band top, and states are counted down to −12 eV. A shell may have gaps between its marks, so its centre is a mean and needn't be a level. Weight in a distant band can pull a mark far out, and the centre too.", "The shares of the highest filled and the lowest empty state are means over any states that are degenerate with them. Those within 0.3 eV can differ, since a flatter band nearby can outweigh that state.", "The rest of the states lies in shells that aren't named, such as most elements' outer s, or in no orbital, as between the atoms. Most metals' empty p shells aren't projected on, so their neighbours' counts and shares take in part of that weight.", "The d shell of Lu is wide enough to take in part of the neighbours' states, so its weight in the filled states can be too high.", "r²SCAN puts Lu's filled 4f levels too high, so their centre is too shallow, and their share of the highest filled states can be too high.", "These states are calculated without spin–orbit coupling, which would split Lu 4f.", "The remaining notes are on the crystal's structure and ground state.", "In our tests on thirteen oxides of pentavalent V, the gap in r²SCAN was from 13% narrower than the measured one to 30% wider, and more often wider."], "values": {"filled_shells": {"Lu 5d": {"electrons_per_atom": 1.1, "centre_eV": -3.44, "lower_mark_eV": -4.8, "upper_mark_eV": -1.2}, "Lu 4f": {"electrons_per_atom": 14.0, "centre_eV": -2.17, "lower_mark_eV": -2.7, "upper_mark_eV": -1.8}, "V 3d": {"electrons_per_atom": 2.9, "centre_eV": -3.72, "lower_mark_eV": -4.8, "upper_mark_eV": -1.9}, "O 2p": {"electrons_per_atom": 4.8, "centre_eV": -2.68, "lower_mark_eV": -4.6, "upper_mark_eV": -0.6}}, "shares_within_0.3_eV_of_the_valence_band_top_percent": {"O 2p": 94, "Lu 4f": 2, "Lu 5d": 2, "V 3d": 1, "the rest": 1}, "shares_within_0.3_eV_of_the_conduction_band_bottom_percent": {"V 3d": 74, "O 2p": 18, "Lu 5d": 6, "the rest": 3}, "shares_of_the_highest_filled_state_percent": {"O 2p": 96, "Lu 4f": 3, "the rest": 1}, "shares_of_the_lowest_empty_state_percent": {"V 3d": 76, "Lu 5d": 14, "O 2p": 9, "the rest": 2}}, "structure": {"origin_choice": 2, "cell": {"a": 5.335, "c": 4.714}, "sites": [["Lu", "2a", 0.25, 0.25, 0], ["V", "2d", 0.75, 0.25, 0.5], ["O", "8m", 0.0767, 0.9233, 0.2587]], "relaxed_in": "r²SCAN", "starting_structure": "a calculated one from the Open Quantum Materials Database"}, "ground_state": {"method": "r²SCAN", "program": "our DFT code", "energy_above_hull_meV_per_atom": 75, "magnetic_order": "none"}, "notes_on_the_results": {"notes": ["The remaining notes are on the crystal's structure and ground state.", "The crystal's relaxation began in space group P2/c with 12 atoms in the primitive cell, and ended within 0.03 Å of the higher symmetry of space group P4/nbm.", "The crystal lies 75 meV per atom above another structure of this formula, a measured one (COD 9013518) in space group I4_1/amd."]}, "run_times": {"this_property": ["Our DFT code, r²SCAN single point with density of states (12 atoms, 150 k-points, 1,452-point k-mesh for the density of states): 21 s on 16 vCPUs (AMD EPYC)."]}}